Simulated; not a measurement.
{"formula": "Ca4Ni3Zn", "space_group": "Pmm2", "property": "orbital make-up of the electronic states", "method": {"name": "r²SCAN, with Löwdin's projections of the states", "program": "our DFT code", "known_error": "In our tests on 61 crystals, our DFT code and VASP agreed within 0.05 eV on a centre and 1 point on a share nine times in ten, but another choice of orbitals often changes a share by 10 to 60% of itself, and typically moves a centre by 0.1 eV, or by 0.3 for an early metal's d and 0.7 for a metal's p."}, "notes": ["Our DFT code projects the states on free atoms' orbitals, made orthogonal by Löwdin's method, and our own script averages over energy, so counts and shares are approximate.", "A shell's centre is the mean energy of the middle 80% of its filled states, over all its element's atoms, and its marks are the means around their 10% and 90% points. Its count includes its share of the bonds, so a formally empty shell has one too.", "In our tests against measurement (in arXiv:1505.05245 and arXiv:2007.11150), r²SCAN put the d states of Zn and Cd 1.6 to 3.2 eV too high.", "Energies are from the Fermi level, and states are counted down to −12 eV, or −17 for Zn 3d. A shell may have gaps between its marks, so its centre is a mean and needn't be a level. Weight in a distant band can pull a mark far out, and the centre too.", "Densities of states are of both spins, and are converged to about 5%, except beside narrow peaks and in dips. Those at the Fermi level are averaged over about 0.1 eV, so beside a steep edge they take in its tail.", "The rest of the states lies in shells that aren't named, such as most elements' outer s, or in no orbital, as between the atoms. Most metals' empty p shells aren't projected on, so their neighbours' counts and shares take in part of that weight.", "The empty d shell of Ca is projected on for the shares, and not for the counts.", "The d shell of Ca is wide enough to take in part of the neighbours' states, so its weight at the Fermi level can be too high."], "values": {"filled_shells": {"Ni 3d": {"electrons_per_atom": 9.1, "centre_eV": -1.56, "lower_mark_eV": -2.5, "upper_mark_eV": -0.7}, "Zn 3d": {"electrons_per_atom": 10.0, "centre_eV": -7.37, "lower_mark_eV": -7.4, "upper_mark_eV": -7.3}}, "states_at_the_fermi_level_per_eV_per_atom": 0.6, "mean_states_per_eV_per_atom_in_ranges_from_the_fermi_level": {"−1.5 to 0 eV": 1.43, "−0.3 to 0 eV": 0.58, "0 to 0.3 eV": 0.55, "0 to 1.5 eV": 0.71}, "shares_at_the_fermi_level_percent": {"Ni 3d": 40, "Ca 3d": 27, "the rest": 34}, "states_at_the_fermi_level_per_eV_per_atom_of_its_element": {"Ca 3d": 0.32, "Ni 3d": 0.63, "Zn 3d": 0.008}}, "structure": {"cell": {"a": 4.097, "b": 4.262, "c": 10.476}, "sites": [["Ca", "1a", 0, 0, 0], ["Ca", "1b", 0, 0.5, 0.4958], ["Ca", "1c", 0.5, 0, 0.7008], ["Ca", "1d", 0.5, 0.5, 0.223], ["Ni", "1a", 0, 0, 0.3117], ["Ni", "1b", 0, 0.5, 0.799], ["Ni", "1c", 0.5, 0, 0.4024], ["Zn", "1d", 0.5, 0.5, 0.909]], "relaxed_in": "r²SCAN", "starting_structure": "a calculated one from the Alexandria database"}, "ground_state": {"method": "r²SCAN", "program": "our DFT code", "energy_above_hull_meV_per_atom": 41, "magnetic_order": "none"}, "notes_on_the_results": {"notes": ["Within 1.5 eV of the Fermi level the density of states, per eV and atom and averaged over about 0.1 eV, is highest (3.12) at −1.30 eV. It stays above half of that from −1.88 to −0.98 eV, which reaches beyond those 1.5 eV. Within 1.5 eV of the Fermi level it is lowest (0.49) at −0.35 eV."]}, "run_times": {"this_property": ["Our DFT code, r²SCAN single point with density of states, 2 runs (8 atoms, 288 k-points, 1,792-point k-mesh for the density of states): 46 to 52 s each on 16 vCPUs (AMD EPYC).", "Of these, the runs added for the analysis of the shells (methods run: r²SCAN) used 14 vCPU-minutes.", "Of these, the runs added for the analysis of the Fermi level (methods run: r²SCAN) used 12 vCPU-minutes.", "A calculation may also rest on runs that weren't added for it."]}}